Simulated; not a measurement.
{"material": "amorphous SiO₂/largely crystalline HfO₂ with an oxide layer of 75% Ca and 25% Na", "family": "dipole layers between amorphous silica and largely crystalline hafnia", "design": {"dopant": "Ca", "codopant": "Na", "share": 25}, "added_cations_1e14_per_cm2": {"Ca": 5.44, "Na": 1.81}, "method": "Learned potentials made this structure. NEP89 quenched the two films, and PET-MAD relaxed them, and then, with every mass set to 25 u, melted the middle of the stack at 5000 K, held it at 3200 K for 4.5 ps, cooled it to 1400 K in 9 ps and then to 100 K, and relaxed it. r²SCAN at 500 eV (PAW, Γ point, dipole correction) then relaxed it for up to 12 steps, towards 0.12 eV/Å. Atoms tagged 0 stayed where the potentials put them, and those tagged 2 moved as one body. The undoped stacks' and crystalline oxides' values were calculated beforehand in the DFT code, with the same PAW files. A threshold shift is the vacuum step of a blank, which is the same stack with a layer of HfO₂, less this stack's.", "check_against_measurements": "This method missed its check: for six elements, differences between mean shifts were 0.32 V off, where 0.25 was allowed and predicting no change gives 0.44. That supports a large change's direction, and not its size. The other quantities are unchecked. No measured shift was compared for Ca. No measured shift was compared for Na.", "limits": "There is no silicon channel, gate metal or fixed charge, and the layer was put at the interface by hand. The potentials have no explicit long-range electrostatics. PET-MAD's energies favour large dipoles more than r²SCAN's do, so it probably exaggerates differences between layers. The slab's free faces can set its gap. The melt's height is fixed by an assumed volume for each oxide, which the added thickness mostly repeats.", "note": "This is one small glass. Its step scatters from glass to glass by 0.6 to 1.2 V, depending on the layer, so only the mean of many is a prediction. A state's shares are as the DFT code divides it among the atoms, and another division would give other shares.", "zero_of_the_shifts": "The blank only adds HfO₂ to HfO₂, which should shift nothing, yet its vacuum step lies 0.26 ± 0.05 V from that of the stack with no layer, for an unknown cause. So the zero of these shifts is unsure by about that much, and those from the blank were mostly more negative than the measured ones.", "threshold_shift_of_all_cells_V": {"mean": -1.138, "standard_error": 0.086, "cells": 128, "mean_from_the_stack_with_no_layer": -0.874}, "r2SCAN": {"vacuum_step_hafnia_less_silica_eV": 0.06, "slab_gap_eV": 3.935, "highest_filled_state_shares": {"O": 0.94, "Si": 0.0, "Hf": 0.03, "Ca": 0.03, "Na": 0.0}, "lowest_empty_state_shares": {"O": 0.67, "Si": 0.23, "Hf": 0.01, "Ca": 0.04, "Na": 0.05}, "threshold_shift_V": -1.087, "largest_force_left_eV_per_angstrom": 0.061, "dopants": {"Ca": {"effective_coordination_number": 4.53, "oxygen_bond_angstrom": 2.323, "share_of_its_oxygens_on_Si": 0.54, "share_of_its_oxygens_on_Hf": 0.54}, "Na": {"effective_coordination_number": 4.19, "oxygen_bond_angstrom": 2.376, "share_of_its_oxygens_on_Si": 1.0, "share_of_its_oxygens_on_Hf": 0.0}}, "Si_O_Si_bridges": 43, "oxygens_on_one_Si": 10, "O_O_bonds": 0}, "structure_from_the_learned_potentials": {"cell_angstrom": [10.5, 10.5, 29.0], "elements": "O Si O Si O O O O O O Si O Si O O O O Si O Si O O O Si O O Si O O O O Si Si Si O O Si O Si O O O O O O O Si Si Si O Si O Si Si O Si O O O O Si O Si Si O O O O O O Si O O Hf O O O O O O O Hf O O Hf O O Hf Hf Hf Hf O O O O O Hf O O O O O Hf O Hf Hf Hf O Hf O Hf Hf O O O Hf O Hf Hf O O O O Hf O O O O O O Hf O O Hf O O Hf O O Hf Hf O O O O Ca O Ca Ca Ca Ca O O Na O Na O O Ca", "tags": "100011000101101101011011100110011111000111001110001001111000010000000100112112122211122211122211212112212121122112112112212212222112221121122211111111111111111", "positions_angstrom": [[0.905, 3.458, 10.431], [8.499, 0.38, 6.713], [6.005, 5.307, 8.306], [9.253, 5.872, 7.248], [6.402, 1.861, 12.45], [6.75, 3.569, 10.36], [2.183, 1.842, 8.494], [8.112, 10.235, 8.157], [0.698, 2.908, 6.574], [8.239, 8.301, 10.67], [9.8, 2.844, 7.421], [0.746, 7.21, 14.817], [0.981, 2.039, 9.597], [5.594, 0.103, 7.687], [2.545, 4.688, 11.992], [8.629, 0.502, 12.441], [1.512, 9.627, 8.163], [7.171, 0.604, 11.748], [10.091, 1.973, 8.757], [9.246, 7.095, 10.142], [4.294, 4.253, 9.957], [7.318, 10.379, 5.701], [6.972, 0.862, 10.138], [3.82, 3.813, 11.469], [7.345, 9.839, 14.504], [7.854, 5.862, 6.416], [1.434, 7.113, 6.399], [2.465, 0.132, 12.942], [2.841, 8.459, 10.115], [1.994, 0.681, 6.134], [9.397, 4.352, 7.787], [0.037, 8.566, 15.278], [2.107, 1.42, 12.113], [1.053, 3.961, 11.991], [10.372, 4.818, 12.644], [6.049, 9.003, 9.559], [5.011, 2.874, 6.498], [5.503, 6.865, 6.198], [4.252, 7.87, 6.206], [8.637, 5.775, 10.917], [9.955, 9.313, 13.892], [1.222, 0.919, 10.78], [9.069, 6.907, 8.512], [4.816, 9.271, 5.49], [0.195, 7.431, 10.628], [5.864, 7.241, 11.671], [6.565, 3.421, 11.982], [2.5, 8.381, 8.554], [2.096, 2.129, 6.89], [8.59, 2.023, 6.691], [6.657, 8.403, 10.969], [5.71, 4.23, 5.917], [5.738, 3.947, 9.182], [8.792, 5.35, 12.472], [7.865, 4.002, 12.676], [8.749, 10.434, 14.033], [1.251, 2.584, 12.876], [1.685, 7.072, 8.019], [0.053, 6.23, 6.28], [9.991, 10.393, 6.407], [1.025, 9.971, 6.633], [5.13, 4.08, 12.394], [6.66, 10.376, 8.869], [6.28, 5.552, 6.705], [3.852, 8.416, 7.673], [5.303, 1.534, 5.616], [3.381, 3.003, 6.464], [5.571, 2.79, 8.043], [1.128, 8.597, 5.804], [3.424, 2.222, 11.49], [5.718, 0.02, 6.064], [2.946, 6.941, 5.713], [1.452, 10.475, 19.814], [8.202, 9.173, 17.909], [6.459, 9.186, 21.69], [1.248, 4.625, 15.96], [1.235, 5.212, 19.758], [6.456, 3.94, 21.691], [9.842, 5.086, 17.889], [8.209, 3.613, 23.502], [8.209, 8.865, 23.503], [4.707, 5.054, 21.985], [9.903, 10.3, 17.87], [2.663, 7.922, 17.486], [9.331, 1.622, 17.048], [9.957, 9.188, 21.686], [1.215, 1.171, 23.45], [8.207, 10.302, 21.977], [1.275, 4.085, 17.8], [3.047, 1.129, 19.382], [7.857, 4.063, 18.244], [9.961, 1.213, 21.496], [4.709, 1.171, 23.449], [2.955, 3.941, 21.692], [6.314, 5.426, 17.779], [7.281, 0.522, 17.416], [4.709, 10.301, 21.978], [4.859, 0.385, 19.729], [1.206, 3.611, 23.51], [0.902, 7.755, 19.228], [1.099, 9.619, 15.94], [6.458, 6.464, 21.5], [2.957, 7.717, 23.081], [8.166, 5.201, 19.91], [2.957, 2.464, 23.077], [4.631, 4.03, 17.856], [9.958, 2.467, 23.078], [2.986, 2.968, 18.649], [1.241, 9.419, 18.06], [1.203, 8.864, 23.504], [1.208, 5.052, 21.984], [9.927, 6.388, 19.454], [2.92, 0.036, 17.707], [2.96, 1.218, 21.489], [7.962, 10.131, 19.811], [2.912, 6.684, 19.28], [4.704, 3.611, 23.505], [6.238, 6.806, 19.282], [4.504, 8.802, 16.952], [9.961, 3.936, 21.691], [8.201, 1.174, 23.447], [4.644, 7.508, 15.489], [1.214, 6.424, 23.453], [1.206, 10.304, 21.976], [8.306, 7.564, 19.13], [2.962, 6.467, 21.497], [2.956, 9.192, 21.695], [9.957, 6.463, 21.5], [8.21, 6.423, 23.455], [9.333, 8.188, 16.355], [6.794, 1.165, 19.356], [6.456, 1.214, 21.491], [4.709, 8.861, 23.503], [6.459, 7.715, 23.082], [8.366, 3.361, 16.448], [8.555, 2.303, 18.918], [9.958, 7.72, 23.079], [4.65, 5.386, 19.822], [4.534, 7.884, 19.244], [6.456, 2.466, 23.075], [8.21, 5.053, 21.982], [4.708, 6.421, 23.459], [3.037, 5.374, 17.716], [6.095, 3.002, 18.787], [6.372, 9.704, 11.993], [2.623, 0.858, 15.583], [4.589, 10.34, 15.722], [1.003, 9.005, 11.748], [6.2, 1.314, 15.542], [6.466, 7.762, 14.083], [2.659, 6.382, 15.638], [0.685, 2.234, 17.335], [6.375, 8.324, 17.638], [4.129, 9.831, 11.353], [8.406, 6.325, 13.669], [4.371, 6.713, 10.032], [4.681, 3.004, 16.238], [9.176, 1.073, 15.092], [9.757, 5.523, 15.483]]}, "structure_after_r2SCAN": {"cell_angstrom": [10.5, 10.5, 29.0], "elements": "O Si O Si O O O O O O Si O Si O O O O Si O Si O O O Si O O Si O O O O Si Si Si O O Si O Si O O O O O O O Si Si Si O Si O Si Si O Si O O O O Si O Si Si O O O O O O Si O O Hf O O O O O O O Hf O O Hf O O Hf Hf Hf Hf O O O O O Hf O O O O O Hf O Hf Hf Hf O Hf O Hf Hf O O O Hf O Hf Hf O O O O Hf O O O O O O Hf O O Hf O O Hf O O Hf Hf O O O O Ca O Ca Ca Ca Ca O O Na O Na O O Ca", "tags": "100011000101101101011011100110011111000111001110001001111000010000000100112112122211122211122211212112212121122112112112212212222112221121122211111111111111111", "positions_angstrom": [[0.922, 3.402, 10.437], [8.499, 0.38, 6.713], [6.005, 5.307, 8.306], [9.253, 5.872, 7.248], [6.592, 1.857, 12.449], [6.77, 3.574, 10.346], [2.183, 1.842, 8.494], [8.112, 10.235, 8.157], [0.698, 2.908, 6.574], [8.404, 8.234, 10.664], [9.8, 2.844, 7.421], [1.443, 7.514, 13.995], [0.983, 1.999, 9.595], [5.594, 0.103, 7.687], [2.595, 4.644, 11.969], [8.874, 0.617, 12.072], [1.512, 9.627, 8.163], [7.323, 0.629, 11.647], [10.091, 1.973, 8.757], [9.376, 7.02, 10.12], [4.318, 4.318, 9.93], [7.318, 10.379, 5.701], [6.896, 0.907, 10.091], [3.865, 3.799, 11.417], [8.006, 9.943, 14.302], [7.854, 5.862, 6.416], [1.434, 7.113, 6.399], [2.808, 0.069, 12.735], [2.959, 8.403, 10.08], [1.994, 0.681, 6.134], [9.397, 4.352, 7.787], [0.734, 8.764, 14.735], [2.273, 1.314, 11.951], [1.154, 3.837, 11.999], [10.447, 4.658, 12.654], [6.157, 8.971, 9.549], [5.011, 2.874, 6.498], [5.503, 6.865, 6.198], [4.252, 7.87, 6.206], [8.778, 5.662, 10.83], [10.488, 9.524, 13.44], [1.281, 0.851, 10.713], [9.069, 6.907, 8.512], [4.816, 9.271, 5.49], [0.349, 7.284, 10.541], [5.997, 7.233, 11.601], [6.613, 3.432, 11.973], [2.5, 8.381, 8.554], [2.096, 2.129, 6.89], [8.59, 2.023, 6.691], [6.831, 8.375, 10.931], [5.71, 4.23, 5.917], [5.738, 3.947, 9.182], [8.923, 5.299, 12.396], [7.858, 4.091, 12.693], [9.278, 10.612, 13.626], [1.463, 2.449, 12.822], [1.685, 7.072, 8.019], [0.053, 6.23, 6.28], [9.991, 10.393, 6.407], [1.025, 9.971, 6.633], [5.156, 4.024, 12.373], [6.66, 10.376, 8.869], [6.28, 5.552, 6.705], [3.852, 8.416, 7.673], [5.303, 1.534, 5.616], [3.381, 3.003, 6.464], [5.571, 2.79, 8.043], [1.128, 8.597, 5.804], [3.523, 2.21, 11.308], [5.718, 0.02, 6.064], [2.946, 6.941, 5.713], [2.125, 10.711, 19.196], [8.854, 9.391, 17.281], [7.179, 9.377, 21.052], [1.89, 4.88, 15.361], [1.952, 5.409, 19.119], [7.177, 4.13, 21.053], [10.552, 5.257, 17.312], [8.93, 3.804, 22.864], [8.929, 9.055, 22.865], [5.427, 5.244, 21.347], [10.567, 10.499, 17.217], [3.284, 8.096, 16.936], [10.034, 1.852, 16.468], [10.678, 9.378, 21.048], [1.936, 1.362, 22.812], [8.928, 10.493, 21.338], [1.981, 4.284, 17.183], [3.751, 1.328, 18.769], [8.545, 4.264, 17.637], [10.681, 1.403, 20.857], [5.43, 1.362, 22.811], [3.675, 4.131, 21.054], [7.015, 5.623, 17.13], [7.961, 0.752, 16.838], [5.43, 10.492, 21.339], [5.567, 0.579, 19.077], [1.926, 3.802, 22.872], [1.583, 7.965, 18.697], [1.792, 9.794, 15.386], [7.178, 6.654, 20.862], [3.678, 7.908, 22.443], [8.849, 5.422, 19.275], [3.678, 2.655, 22.439], [5.321, 4.241, 17.212], [10.679, 2.657, 22.44], [3.696, 3.154, 18.026], [1.882, 9.599, 17.51], [1.924, 9.055, 22.866], [1.928, 5.242, 21.346], [10.613, 6.605, 18.832], [3.605, 0.17, 17.144], [3.681, 1.408, 20.851], [8.652, 10.311, 19.161], [3.605, 6.861, 18.674], [5.424, 3.802, 22.867], [6.95, 6.997, 18.643], [5.112, 9.041, 16.466], [10.681, 4.127, 21.052], [8.921, 1.365, 22.809], [5.179, 7.724, 15.03], [1.934, 6.614, 22.815], [1.927, 10.494, 21.338], [8.991, 7.772, 18.488], [3.683, 6.658, 20.859], [3.677, 9.382, 21.057], [10.678, 6.654, 20.862], [8.93, 6.614, 22.817], [10.168, 8.228, 15.865], [7.495, 1.381, 18.75], [7.176, 1.404, 20.853], [5.43, 9.051, 22.865], [7.179, 7.906, 22.444], [9.088, 3.602, 15.858], [9.265, 2.521, 18.322], [10.679, 7.91, 22.441], [5.365, 5.581, 19.177], [5.238, 8.077, 18.606], [7.176, 2.656, 22.437], [8.93, 5.244, 21.344], [5.428, 6.611, 22.821], [3.729, 5.563, 17.086], [6.783, 3.182, 18.111], [6.636, 9.686, 11.968], [3.277, 1.092, 15.074], [5.243, 10.544, 15.189], [1.406, 8.597, 11.807], [6.807, 1.551, 15.051], [7.062, 7.923, 13.964], [3.291, 6.61, 15.042], [1.418, 2.426, 16.66], [7.058, 8.497, 16.955], [4.366, 9.594, 11.463], [8.748, 6.43, 13.488], [4.587, 6.763, 9.861], [5.29, 3.2, 15.607], [9.773, 1.331, 14.526], [10.384, 5.755, 15.011]]}, "run_times": ["melt and quench of 2 cells with the learned potential PET-MAD, 64 runs (159 atoms): 2,047 to 5,089 s each on 4 vCPUs (AMD EPYC, Intel Xeon).", "r²SCAN relaxation, 128 runs (159 atoms): 94 to 1,174 s each on 16 vCPUs (AMD EPYC, Intel Xeon).", "HSE06 single point, 4 runs (159 atoms): 416 to 817 s each on 16 vCPUs (AMD EPYC, Intel Xeon)."]}